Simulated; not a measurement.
{"formula": "HgIn2Te4", "space_group": "I-42m", "property": "the gap and the moments in a hybrid functional", "method": {"name": "a hybrid functional, starting from the crystal as relaxed in r²SCAN+rVV10", "program": "dft", "settings": {"hybrid": "r2SCAN0"}, "run_in": "r²SCAN0", "as_run": ["The DFT code calculated the crystal as relaxed in r²SCAN+rVV10, with no atom moved, in r²SCAN0, which has 25% exact exchange at every range, with the rest of exchange and correlation from r²SCAN."], "in_general": "Bands and any moments are made self-consistent in the hybrid from the ground state's magnetic order, with atoms held and without spin–orbit coupling. The less a crystal screens, the more exact exchange it needs. In our tests against 125 nonmagnetic solids' measured gaps, HSE06 was mostly nearer where PBE0 gave under 5 eV, which averaged 0.5 too wide. PBE0 was nearer above. Beyond 6.5 eV both fell short. The DFT code gives the levels and the moments, and our own scripts find the band edges among them.", "caveats": ["Spin–orbit coupling, which is left out, may narrow this gap. In our tests on 257 tellurides, pooled over methods from PBE and r²SCAN to hybrids and G₀W₀, it took 0.2 eV off the gap in the median, and up to 0.6.", "Two orderings of Hg and In have been reported. This is the one in I-42m, and the one in I-4 is calculated apart."]}, "notes": ["The DFT code calculated the crystal as relaxed in r²SCAN+rVV10, with no atom moved, in r²SCAN0, which has 25% exact exchange at every range, with the rest of exchange and correlation from r²SCAN."], "structure": {"cell": {"a": 6.217, "c": 12.663}, "sites": [["Hg", "2a", 0, 0, 0], ["In", "4d", 0, 0.5, 0.25], ["Te", "8i", 0.2794, 0.2794, 0.1131]], "relaxed_in": "r²SCAN+rVV10", "starting_structure": "a guess, made by ordering Hg and In as in a defect stannite, in the cell of an entry of the Crystallography Open Database"}, "values": {"band_gap_by_r²SCAN0_in_eV": 2.01}, "notes_on_the_results": {"notes": ["Band gap (r²SCAN0): 2.01 eV, direct, at Γ. Spin–orbit coupling, which is left out, may narrow this gap. In our tests on 257 tellurides, pooled over methods from PBE and r²SCAN to hybrids and G₀W₀, it took 0.2 eV off the gap in the median, and up to 0.6. r²SCAN+rVV10's own gap is 0.86 eV, and direct."]}, "run_times": {"this_calculation": ["r²SCAN0 single point (7 atoms, 75 k-points): 26 s on 16 vCPUs (AMD EPYC).", "r²SCAN0 single point with band energies (7 atoms, 75 k-points, bands at 4 k-points): 1.9 min on 16 vCPUs (Intel Xeon).", "Together these used 38 vCPU-minutes."]}}